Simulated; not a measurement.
{"formula": "CaMgO2", "space_group": "Pmmn", "property": "relaxed structure and formation energy", "method": {"name": "r²SCAN", "program": "dft", "known_error": "On oxides and halides in our tests, it missed measured formation enthalpies by 0.07 eV per atom and volumes by 1% on average. Its competing phases and elements may have used one too. Put on one zero, their energies agreed within 0.13 meV per atom in nine of ten, but about one magnetic run in fifty ended in another state."}, "notes": ["A learned potential took the relaxation's first steps, and DFT finished it. No distortion of lower symmetry was looked for, except any that an order of spins or orbitals brings, so the crystal may be unstable against one.", "The hull is built from a list of measured and predicted phases of these elements, in the same method. Most of those were relaxed by a learned potential and then loosely by DFT, which in a few left the potential's cell as it was.", "A label such as O1 counts that element's sites, in the structure's order.", "The formation energy is relative to fcc Ca, hcp Mg and O₂ molecules.", "Our list of phases has no other structure of this formula, so none was compared.", "The gap in r²SCAN is typically 20 to 30% too narrow, by our tests."], "structure": {"origin_choice": 2, "cell": {"a": 3.148, "b": 4.598, "c": 6.398}, "sites": [["Ca", "2a", 0.25, 0.25, 0.1347], ["Mg", "2a", 0.25, 0.25, 0.6162], ["O", "2b", 0.25, 0.75, 0.147], ["O", "2b", 0.25, 0.75, 0.6022]], "relaxed_in": "r²SCAN", "before_relaxation": {"source": "a calculated one from the Open Quantum Materials Database", "space_group": "Pmmn", "origin_choice": 2, "cell": {"a": 3.144, "b": 4.57, "c": 6.358}, "sites": [["Ca", "2a", 0.25, 0.25, 0.1353], ["Mg", "2a", 0.25, 0.25, 0.6169], ["O", "2b", 0.25, 0.75, 0.1466], ["O", "2b", 0.25, 0.75, 0.6017]]}}, "values": {"formation_energy_eV_per_atom": -3.001, "energy_above_hull_meV_per_atom": 95, "cohesive_energy_eV_per_atom": 5.37, "band_gap_eV": 5.08, "gap_is_direct": true, "least_direct_gap_eV": 5.08, "density_g_per_cm3": 3.46, "volume_Å3_per_atom": 11.58, "magnetic_order": "none", "dimensions_of_bonding": 3, "is_polar": false, "nearest_neighbours_Å": {"Mg–O": 2.1, "Ca–O": 2.3}, "neighbours": {"Ca": "6 O (4 at 2.30 and 2 at 2.39 Å) [CaO₆ octahedron, angles 82 to 96°]", "Mg": "6 O (2 at 2.10, 2 at 2.18 and 2 at 2.30 Å) [MgO₆ octahedron, angles 86 to 97°]", "O1": "2 Mg at 2.18 Å and 4 Ca (2 at 2.30 and 2 at 2.39 Å)", "O2": "4 Mg (2 at 2.10 and 2 at 2.30 Å) and 2 Ca at 2.30 Å"}, "shortest_distances_of_other_pairs_Å": {"Ca–Mg": 3.08, "Ca–Ca": 3.15, "Mg–Mg": 3.15}, "lowest_mixture_of_other_formulas": [{"formula": "CaO", "space_group": "Fm-3m", "share_of_atoms": 0.5, "formation_energy_eV_per_atom": -3.219, "structure_is_from": "the Materials Project"}, {"formula": "MgO", "space_group": "Fm-3m", "share_of_atoms": 0.5, "formation_energy_eV_per_atom": -2.973, "structure_is_from": "the Materials Project"}], "energy_above_that_mixture_meV_per_atom": 95}, "notes_on_the_results": {"notes": ["Through its 6 O, Ca shares edges with 6 Ca and 6 Mg, and corners with 2 Ca (Ca–O–Ca 176°) and 4 Mg. Through its 6 O, Mg shares edges with 6 Ca and 6 Mg, and corners with 4 Ca and 2 Mg (Mg–O–Mg 176°).", "No moments survive from a start with parallel spins.", "The band gap is direct, at Γ."]}, "run_times": {"relaxation_and_ground_state": ["The learned potential PET-MAD, first guess at the structure, which DFT may not use (8 atoms): 12 s on 4 vCPUs (AMD EPYC).", "r²SCAN single point, 2 runs (8 atoms): 6 s (96 k-points, spin-polarised) and 7 s (400 k-points) on 4 vCPUs (AMD EPYC).", "r²SCAN relaxation (8 atoms, 96 k-points, 5 steps): 7 s on 4 vCPUs (AMD EPYC).", "r²SCAN single point with band energies, 2 runs (8 atoms, 96 k-points): 4 s (bands at 8 k-points) and 8 s (bands at 138 k-points) on 4 vCPUs (AMD EPYC).", "Together these used 2.9 vCPU-minutes."]}}